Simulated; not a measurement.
{"fragment": "CHCHCCHCHCHC", "formula": "C7H5", "face": "Pt(111)", "about": "Part of a network of reactions for the thermal atomic layer deposition of Pt on itself. The slab was cut from the crystal at rev-vdW-DF2's lattice (a = 3.954 Å), and is 6.8 Å thick, with its lowest 50% of atoms held. In rev-vdW-DF2's tests of this slab with Cl, CO and an adatom, a finer k-mesh than the energies' moved an energy of adsorption by up to 0.02 eV (1.5%), a wider cell (where the site was the same) by 0.03 eV (1.7%), and more held layers by 0.04 eV (2.7%), where the percentages are of those energies' mean size.", "method": "Plane-wave PAW DFT. rev-vdW-DF2 made the structures and vibrations, from starts that learned potentials proposed, and r²SCAN+rVV10, optB88-vdW and RPBE are single points on those structures. optB88-vdW is close kin to rev-vdW-DF2, so their agreement shows little, and RPBE has no dispersion, so it binds large fragments too weakly. A star marks what is adsorbed. Each fragment is alone in its cell on a clean face, where a film that grows is crowded and rough. Energies are electronic, with no zero-point energy unless they say so. The slab is Pt76, with its lowest 38 atoms held, in a cell of 1.29 nm² by 25 Å, with a dipole correction. Its k-mesh is 2×2 shifted for structures and 3×3 shifted for energies, which are extrapolated from a Gaussian smearing of 0.2 eV. Each energy had a search for lower electronic states. rev-vdW-DF2's also tested for a magnet, and the other methods have spin only where it found one. Free molecules and solids were relaxed in rev-vdW-DF2 too, in cells and meshes of their own, and each method has one cutoff for them and the slab. Atoms count as bonded within 1.22 times the sum of their covalent radii plus 0.1 Å, and hollows of different stacking aren't told apart. Wavenumbers are with the slab held still, so by the reduced mass the stretch of a bond to one of its atoms is too low, by up to about half where that atom is much the lighter.", "search": "The learned potential PET-MAD relaxed 112 starts, which were made by docking it at random sites. It then tried 96 changes to the lowest. Another learned potential relaxed 144 more starts. DFT relaxed 5 of the proposed structures.", "known_errors": ["Against 9 binding energies of H, O and small molecules on Ru, Rh and Ir, derived from measurements, the mean absolute error was 0.33 eV (29% of the mean size) in rev-vdW-DF2, 0.49 (43%) in r²SCAN+rVV10, 0.33 (29%) in optB88-vdW and 0.29 (25%) in RPBE. In rev-vdW-DF2, all of them were too strong. RPBE's error is mostly that of NH₃ and two alkanes, which it binds too weakly or not at all. In rev-vdW-DF2, 7 differences between them of over 0.2 eV (0.61 on average) were 25% off, and 100% had the right sign. So rev-vdW-DF2 missed our pass mark (0.2 eV and 25%, with differences under 50% off and 85% right in sign). Trends between faces are barely tested. No measured case had a halogen, a precursor or a large ligand, or was on Mo or a compound.", "A random 75 early fragments were searched again, about three times as hard and from another seed. In rev-vdW-DF2 that found a state over 0.1 eV lower (3% of a mean formation energy) in 6 of them, by at most 0.8 eV. The larger ones among them had had about 50 to 65 starts on PET-MAD, where later ones have 112."], "first_starts_that_became_something_else_on_PET-MAD": {"cyclo[CCHCHCCHCHCH]*": 8, "cyclo[C(CHCH)CCHCHCH]*": 5, "CHCCCHCHCHC* + H*": 4, "cyclo[C(CHCHCHC)CHCH]*": 3, "others": 6}, "formation_energy_eV": {"reaction": "7 CH4(g) → CHCHCCHCHCHC* + 11.5 H2(g)", "rev-vdW-DF2": 6.77, "r²SCAN+rVV10": 7.15, "optB88-vdW": 7.05, "RPBE": 9.57, "range": "2.80 eV, 37% of their mean size (0.38 eV without RPBE)", "signs": "agree"}, "in_rev-vdW-DF2": {"bonded": "C to 3 Pt; C to 1 Pt (×4); C to 2 Pt (×2)", "bonds_to_the_slab_Å": {"C1–Pt(s)": [1.97, 1.99, 2.14], "C2–Pt(s)": [2.17], "C4–Pt(s)": [2.36], "C6–Pt(s)": [2.21], "C8–Pt(s)": [2.04, 2.16], "C9–Pt(s)": [2.21], "C11–Pt(s)": [2.02, 2.11]}, "own_bonds_Å": {"C1–C2": 1.43, "C2–C4": 1.47, "C4–C6": 1.42, "C6–C8": 1.46, "C8–C9": 1.44, "C9–C11": 1.46}, "bader_charge_e": -0.28, "bader_charges_e": {"C1": -0.23, "C2": -0.03, "C4": -0.03, "C6": -0.04, "C8": -0.12, "C9": -0.04, "C11": -0.13}, "work_function_eV": {"clean": 5.95, "with_it": 4.83}, "d_band_centre_of_the_bonded_atoms_when_clean_eV": -2.18, "largest_move_of_a_slab_atom_Å": 0.27, "wavenumbers_cm-1": "171 220 284 311 332 403 416 434 447 483 523 547 579 626 741 790 800 830 868 916 936 999 1070 1153 1155 1163 1188 1328 1335 1377 1413 2977 2993 3019 3049 3079", "poses_and_their_eV_above_it_on_the_structures_mesh": [["C to 3 Pt; C to 1 Pt (×4); C to 2 Pt (×2)", 0.0], ["C to 3 Pt; C to 1 Pt (×4); C to 2 Pt", 0.33], ["C to 3 Pt; C to 1 Pt (×4); C to 2 Pt (×2)", 0.34], ["C to 3 Pt; C to 1 Pt (×2); C to 2 Pt", 0.48]], "structure_Å": "C1 0.00 0.00 1.11; C2 1.11 -0.13 2.00; H3 1.40 0.69 2.67; C4 1.71 -1.44 2.26; H5 2.64 -1.42 2.84; C6 1.08 -2.71 2.13; H7 1.51 -3.54 2.70; C8 -0.26 -2.90 1.59; C9 -1.05 -4.03 1.99; H10 -0.64 -4.66 2.80; C11 -2.44 -4.26 1.60; H12 -3.15 -4.53 2.40; Pt(s) -0.80 -1.55 0.15; Pt(s) -0.96 1.42 0.15; Pt(s) 1.79 0.32 -0.01; Pt(s) 2.09 -2.49 0.18; Pt(s) -0.17 -4.35 -0.01; Pt(s) -2.53 -5.80 0.16; Pt(s) -3.07 -3.09 0.08"}, "run_times": ["a search for a fragment's poses with the learned potential PET-MAD (88 atoms): 591 s on 16 vCPUs (AMD EPYC).", "relaxations with a learned potential, and not DFT (88 atoms): 18 s on one shared H100.", "rev-vdW-DF2 relaxation of a slab, 6 runs (76 to 88 atoms): 85 to 284 s each on 16 vCPUs (AMD EPYC, Intel Xeon).", "rev-vdW-DF2 single point on a slab, with a search for lower electronic states, 3 runs (76 to 88 atoms): 26 to 719 s each on 16 vCPUs (AMD EPYC, Intel Xeon).", "r²SCAN+rVV10 single point on a slab, with a search for lower electronic states, 2 runs (76 to 88 atoms): 201 to 423 s each on 16 vCPUs (AMD EPYC, Intel Xeon).", "optB88-vdW single point on a slab, with a search for lower electronic states, 2 runs (76 to 88 atoms): 106 to 196 s each on 16 vCPUs (AMD EPYC).", "RPBE single point on a slab, with a search for lower electronic states, 2 runs (76 to 88 atoms): 88 to 196 s each on 16 vCPUs (Intel Xeon).", "rev-vdW-DF2 force constants of an adsorbate by finite differences in the DFT code, 2 runs (88 atoms): 857 to 871 s each on 16 vCPUs (AMD EPYC, Intel Xeon)."]}